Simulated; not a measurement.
{"formula": "CaLa2VO6", "space_group": "R-3", "property": "magnetic ground state among collinear orders", "method": {"name": "r²SCAN+U (U = 1 eV on V)", "program": "dft", "known_error": "On oxides and halides with a U in our tests, it told rightly whether a magnet has a net moment or is an antiferromagnet in 158 of 184, missed measured ordered moments by 0.3 μB on average, and gave an order to 10 of 11 that really have none. Its competing phases and elements may have used any of our builds. Put on one zero, their energies agreed within 0.13 meV per atom in nine of ten, but about one magnetic run in fifty ended in another state."}, "notes": ["The moments are spins alone, and a site's is that within a sphere whose radius is about 0.4 of its atom's shortest bond.", "A U can give moments to a compound with one d electron that really has none, as it does the metal SrVO₃, and VO₂, whose ions really pair."], "caution": "Some of these results are doubtful; see the notes after them.", "structure": {"cell": {"a": 5.837, "c": 13.515}, "sites": [["Ca", "3a", 0, 0, 0], ["La", "6c", 0, 0, 0.2589], ["V", "3b", 0, 0, 0.5], ["O", "18f", 0.0361, 0.4231, 0.2478]], "relaxed_in": "r²SCAN+U (U = 1 eV on V)", "starting_structure": "a calculated one from the Alexandria database"}, "values": {"magnetic_order": "ferromagnetic", "kind_of_order_is_decided_in_this_method": true, "net_moment_μB_per_formula_unit": 1.0, "magnetisation_T": 0.088, "site_moments_μB": {"V": 0.79}, "list_of_orders": [{"order": "parallel spins", "energy_meV_per_magnetic_atom": 0}, {"order": "spins opposed in half of the V–V pairs at 5.63 Å", "energy_meV_per_magnetic_atom": 1.8}, {"order": "spins opposed in 1/3 of the V–V pairs at 5.63 Å", "energy_meV_per_magnetic_atom": 1.8}, {"order": "spins opposed in 2/3 of the V–V pairs at 5.63 Å", "energy_meV_per_magnetic_atom": 3.1}, {"order": "spins opposed in all of the V–V pairs at 5.63 Å", "energy_meV_per_magnetic_atom": 3.5}]}, "ground_state": {"method": "r²SCAN+U", "program": "dft", "energy_above_hull_meV_per_atom": 47}, "notes_on_the_results": {"notes": ["By their coarse meshes of k-points, the list's energies can be several meV off.", "This is the lowest state found from six collinear starts. The list's distances and energies, per V, are from rougher runs with fewer k-points, on the structure relaxed from parallel spins. With the full k-points, and relaxed only where that promised a gain, the best other state (spins opposed in 1/3 of the pairs at 5.63 Å) lies 1.8 meV per V higher. The list leaves out the state without moments, which lies at +734.", "The electrons with a U may settle in several states, and this is the lowest that a search found in this cell."]}}